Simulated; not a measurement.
{"material": "amorphous Ge₁₇As₁₀Te₇₃", "nominal_atomic_percent": {"As": 10.0, "Ge": 17.0, "Te": 73.0}, "how_its_cells_were_made": "A learned potential (a NEP) cooled 6 melts of about 100 atoms (starting temperature 1200 K) at 0.7 K/ps, under 0.3 GPa, and another, PET-MAD, annealed them. VASP, in r²SCAN+rVV10 without spin, then relaxed each glass's atoms and volume at 0 K. The melts were cooled under a load, which was chosen to bring six trial glasses near their measured densities. So fast a quench leaves more disorder than a real glass has, and the composition may really crystallise or unmix.", "cell": "Number 3 of 6. One cell's values scatter about the glass's.", "atoms_in_the_cell": {"As": 10, "Ge": 17, "Te": 73}, "structure": {"method": "A learned potential's quench, last relaxed in r²SCAN+rVV10 by our DFT code.", "cubic_cell_side_angstrom": 15.126, "positions_angstrom": {"As": [[1.98, 3.03, 13.38], [8.17, 7.31, 10.49], [3.39, 5.18, 6.42], [9.76, 7.27, 2.33], [8.88, 14.3, 13.19], [8.6, 2.0, 7.67], [3.23, 9.85, 4.32], [2.44, 14.98, 5.11], [4.89, 8.03, 4.04], [11.26, 8.09, 6.84]], "Ge": [[6.22, 4.31, 12.86], [4.9, 13.33, 3.55], [7.32, 7.96, 14.03], [11.71, 0.39, 0.0], [10.76, 10.9, 10.19], [11.49, 8.66, 9.27], [5.51, 1.67, 5.56], [11.73, 2.07, 9.92], [8.55, 3.95, 3.88], [4.44, 8.86, 11.91], [14.68, 3.04, 7.76], [5.28, 12.57, 10.36], [11.09, 8.36, 14.16], [13.93, 0.31, 4.97], [11.13, 1.87, 3.55], [14.2, 9.19, 0.1], [13.27, 12.17, 13.07]], "Te": [[14.09, 8.56, 9.23], [3.48, 14.43, 9.54], [1.75, 1.26, 0.16], [15.1, 4.75, 13.77], [2.04, 14.49, 11.9], [14.37, 11.73, 10.72], [6.98, 3.66, 8.97], [4.83, 8.29, 14.61], [2.3, 6.46, 14.04], [2.89, 4.11, 10.34], [6.72, 9.78, 4.89], [1.08, 8.62, 5.19], [14.39, 2.87, 4.95], [12.28, 4.22, 8.43], [1.77, 8.16, 11.96], [11.4, 0.12, 5.47], [13.97, 4.69, 10.92], [0.44, 14.39, 6.73], [13.55, 7.94, 13.06], [13.34, 14.79, 13.19], [5.01, 5.9, 11.15], [13.66, 6.87, 6.99], [10.8, 11.06, 12.87], [5.19, 0.78, 3.08], [4.25, 4.49, 1.66], [9.7, 1.62, 13.87], [7.38, 2.39, 11.47], [6.27, 14.65, 12.9], [6.83, 0.07, 7.17], [5.36, 2.84, 14.85], [8.2, 8.51, 8.13], [11.41, 5.88, 0.73], [12.98, 2.04, 1.63], [14.62, 11.59, 3.65], [4.14, 13.18, 6.05], [4.75, 7.44, 6.58], [11.01, 13.53, 1.54], [0.74, 1.79, 11.35], [9.06, 12.56, 6.55], [13.81, 0.75, 9.02], [1.97, 5.63, 4.29], [8.67, 1.6, 2.79], [3.83, 11.58, 12.46], [1.99, 5.98, 8.56], [6.03, 12.05, 14.16], [12.26, 12.81, 9.33], [8.59, 9.13, 0.86], [9.41, 6.22, 7.07], [10.73, 6.85, 10.95], [2.8, 13.04, 1.98], [12.87, 11.27, 5.73], [4.78, 10.37, 8.8], [0.49, 7.62, 1.69], [2.08, 10.0, 9.04], [11.08, 4.25, 4.67], [0.15, 11.49, 14.65], [6.59, 4.06, 5.66], [8.37, 13.72, 0.57], [1.8, 3.15, 2.23], [13.4, 6.13, 2.68], [8.4, 11.71, 9.29], [10.26, 10.95, 4.7], [9.66, 0.49, 9.56], [0.94, 11.01, 6.7], [8.4, 5.64, 13.51], [2.91, 10.31, 1.74], [14.2, 14.2, 2.63], [7.66, 9.52, 11.9], [11.97, 9.78, 1.2], [6.72, 11.58, 2.84], [3.1, 1.95, 6.55], [11.96, 3.17, 12.33], [7.56, 5.86, 2.4]]}}, "density": {"method": "The volume that VASP's r²SCAN+rVV10 gave after the learned potential's quench.", "known_error": "It was about 4% under the measured density in 32 chalcogenide glasses and films.", "g_per_cm3": 5.42}, "thermal_conductivity": {"method": "Calculated by the harmonic theory of Allen and Feldman, in r²SCAN+rVV10 without spin, by our plane-wave PAW DFT code. That relaxed the cell's atoms again at its volume, to 0.003 eV/Å, and found its force constants by perturbation theory, at 300 eV and Γ. They were interpolated to 4×4×4 wavevectors. The long-ranged forces of the Born charges are left out in this cell, where the filled and empty levels at that k-point, which may be a defect's, lie within 0.5 eV, and the levels there are smeared by 0.05 eV. A mode's diffusivity sums its couplings to the others by the heat flux, and we gave that sum's delta function a Gaussian's standard deviation of 0.27 meV, which is four spacings of the lower half of the modes. The modes have Bose–Einstein statistics, and the structure is frozen at every temperature. Anharmonicity, the long free paths of sound waves, any electrons' heat and a film's interfaces are left out.", "known_error": "It usually reads low, and it failed its check on changes. For about 35 chalcogenide glasses and films at room temperature, it gave a median of about 0.75 of the measured value, and 0.6 to 1.15 for eight in ten. Most bulk selenides read about 0.7, as did Ge₂Sb₂Te₅, the best-measured film, while one laboratory's films and two Te-rich glasses mostly read high. It followed the changes among bulk Ge–Ga–Se glasses, but among like tellurides it did worse than assuming none. Other temperatures are unchecked, and many such glasses soften or crystallise below 600 K.", "at_300_k_w_per_m_k": 0.121, "along_x_y_and_z_at_300_k_w_per_m_k": [0.134, 0.121, 0.109], "by_temperature_w_per_m_k": {"100 K": 0.115, "150 K": 0.119, "200 K": 0.12, "250 K": 0.121, "300 K": 0.121, "400 K": 0.122, "500 K": 0.122, "600 K": 0.122}}, "run_times": ["r²SCAN+rVV10 relaxation, perturbation theory and Allen–Feldman sums in our DFT code (100 atoms): 3,121 s on 16 vCPUs (AMD EPYC)."]}